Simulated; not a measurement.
{"formula": "CsAuP", "space_group": "Cmce", "property": "Mössbauer parameters", "of": {"nucleus": "197Au"}, "method": {"name": "r²SCAN+rVV10", "program": "dft", "known_error": "Those of linear gold(I) were 11 to 38% too small, and those of square-planar gold(III) up to 1.9 mm/s off, most of all where the measured one is near zero."}, "notes": ["Spin–orbit coupling is left out, which can move the gradients at and beside Au. In our tests it moved some heavy elements' by next to nothing, and Bi's in Bi₂Se₃ by over half.", "The line was fitted to shifts from −1.47 to +2.45 mm/s, so one outside that range may be further off."], "caution": "The crystal's structure or ground state is in some doubt; see the notes after the results.", "values": {"sites": {"Au": {"isomer_shift_mm_per_s": null, "quadrupole_splitting_mm_per_s": -7.62, "Vzz_1e21_V_per_m2": -71.1, "asymmetry": 0.26, "Vzz_axis": "towards a neighbouring P"}}}, "structure": {"cell": {"a": 6.782, "b": 12.759, "c": 8.342}, "sites": [["Cs", "8f", 0, 0.15, 0.1212], ["Au", "8e", 0.25, 0.4169, 0.25], ["P", "8f", 0, 0.0823, 0.5493]], "relaxed_in": "r²SCAN+rVV10", "starting_structure": "a calculated one from the Alexandria database"}, "ground_state": {"method": "r²SCAN+rVV10", "program": "dft", "energy_above_hull_meV_per_atom": 0, "magnetic_order": "none"}, "notes_on_the_results": {"notes": ["The parameters are for atoms at rest. Velocities are for the γ ray of 77.3 keV. The splitting has the sign of eQVzz, for the ground level's tabulated quadrupole moment Q of +547 mb (Stone, IAEA, INDC(NDS)-0833, 2021).", "At Au the isomer shift comes out as +5.38 mm/s.", "By Löwdin's projections in the DFT code, Au's d orbitals hold 9.64 electrons, and dxy + dx²−y² − (dxz + dyz)/2 − dz² is +0.20, with z along the axis of Vzz. These counts move charge from anions to cations, so they compare only between sites with like neighbours, and to about 0.03 electron. A positive imbalance makes Vzz more positive, but uneven p orbitals, which aren't counted, often outweigh it.", "The isomer shift is against a source in Pt, from the density at the nucleus by a straight line that is fitted to the measured shifts of 12 sites. It misses those by nearly a fifth of their range, so the shift isn't given as a value.", "The remaining notes are on the crystal's structure and ground state.", "At its size, the gap in r²SCAN+rVV10 is typically 20 to 40% too narrow, by our tests, and can be under half the real one."]}, "run_times": {"this_property": ["r²SCAN+rVV10 single point with electric field gradients (12 atoms, 135 k-points): 27 s on 4 vCPUs (Intel Xeon).", "r²SCAN+rVV10 single point (12 atoms, 135 k-points): 34 s on 4 vCPUs (Intel Xeon).", "Together these used 4.1 vCPU-minutes."]}}